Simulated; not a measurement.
{"formula": "La2Ru3Si5", "space_group": "P4/mnc", "property": "electric field gradients and quadrupole couplings", "method": {"name": "r²SCAN", "program": "dft", "known_error": "In our tests on 74 crystals, 83 quadrupole couplings of various elements lay typically 10% from the measured ones, and within 25% four times in five, though small ones can be far off."}, "notes": ["The gradients are for atoms at rest. Vzz is the tensor's principal value of largest size. A coupling is the size of eQVzz/h, for the isotope's tabulated quadrupole moment Q (Stone, IAEA, INDC(NDS)-0833, 2021). A site's number counts its element's sites in the structure's order."], "caution": "The crystal's structure or ground state is in some doubt; see the notes after the results.", "structure": {"cell": {"a": 10.855, "c": 5.888}, "sites": [["La", "8h", 0.0717, 0.2324, 0], ["Ru", "4d", 0, 0.5, 0.25], ["Ru", "8h", 0.3515, 0.625, 0], ["Si", "4e", 0, 0, 0.2905], ["Si", "8g", 0.1711, 0.6711, 0.25], ["Si", "8h", 0.1776, 0.4811, 0]], "relaxed_in": "r²SCAN", "starting_structure": "a guess, made by putting other elements into another crystal's structure, and relaxing or resizing it with learned potentials"}, "values": {"sites": {"La": {"Vzz_1e21_V_per_m2": 6.78, "asymmetry": 0.24, "Vzz_axis": "at right angles to c", "isotope": "139La", "quadrupole_coupling_size_MHz": 33.8, "highest_NQR_line_MHz": 7.2}, "Ru1": {"Vzz_1e21_V_per_m2": -2.42, "asymmetry": 0.05, "isotope": "101Ru", "quadrupole_coupling_size_MHz": 27.0, "highest_NQR_line_MHz": 8.09}, "Ru2": {"Vzz_1e21_V_per_m2": 1.93, "asymmetry": 0.49, "isotope": "101Ru", "quadrupole_coupling_size_MHz": 21.4, "highest_NQR_line_MHz": 6.16}, "Si1": {"Vzz_1e21_V_per_m2": 3.01, "asymmetry": 0.0}, "Si2": {"Vzz_1e21_V_per_m2": 4.43, "asymmetry": 0.3}, "Si3": {"Vzz_1e21_V_per_m2": -4.51, "asymmetry": 0.29}}}, "ground_state": {"method": "r²SCAN", "program": "dft", "energy_above_hull_meV_per_atom": 0, "magnetic_order": "none"}, "notes_on_the_results": {"notes": ["At Ru1, Ru2, Si1, Si2 and Si3, a coarser mesh of k-points may change the gradient by up to a quarter, or by 0.04 × 10²¹ V/m² where it is small.", "The remaining notes are on the crystal's structure and ground state.", "Learned potentials relaxed some other structures of this formula and put them higher, and DFT didn't calculate them, so one may still be lower."]}, "run_times": {"this_property": ["r²SCAN single point with electric field gradients, 2 runs (40 atoms): 29 s (72 k-points) and 39 s (160 k-points) on 16 vCPUs (Intel Xeon)."]}}